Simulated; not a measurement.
{"material": "amorphous SiO₂/largely crystalline HfO₂ with an oxide layer of 75% Lu and 25% Ge", "family": "dipole layers between amorphous silica and largely crystalline hafnia", "design": {"dopant": "Ge", "codopant": "Lu", "share": 75}, "added_cations_1e14_per_cm2": {"Ge": 1.81, "Lu": 5.44}, "method": "Learned potentials made this structure. NEP89 quenched the two films, and PET-MAD relaxed them, and then, with every mass set to 25 u, melted the middle of the stack at 5000 K, held it at 3200 K for 4.5 ps, cooled it to 1400 K in 9 ps and then to 100 K, and relaxed it. r²SCAN at 500 eV (PAW, Γ point, dipole correction) then relaxed it for up to 12 steps, towards 0.12 eV/Å. Atoms tagged 0 stayed where the potentials put them, and those tagged 2 moved as one body. The undoped stacks' and crystalline oxides' values were calculated beforehand in the DFT code, with the same PAW files. A threshold shift is the vacuum step of a blank, which is the same stack with a layer of HfO₂, less this stack's.", "check_against_measurements": "This method missed its check: for six elements, differences between mean shifts were 0.32 V off, where 0.25 was allowed and predicting no change gives 0.44. That supports a large change's direction, and not its size. The other quantities are unchecked. No measured shift was compared for Ge. No measured shift was compared for Lu.", "limits": "There is no silicon channel, gate metal or fixed charge, and the layer was put at the interface by hand. The potentials have no explicit long-range electrostatics. PET-MAD's energies favour large dipoles more than r²SCAN's do, so it probably exaggerates differences between layers. The slab's free faces can set its gap. The melt's height is fixed by an assumed volume for each oxide, which the added thickness mostly repeats.", "note": "This is one small glass. Its step scatters from glass to glass by 0.6 to 1.2 V, depending on the layer, so only the mean of many is a prediction. A state's shares are as the DFT code divides it among the atoms, and another division would give other shares.", "zero_of_the_shifts": "The blank only adds HfO₂ to HfO₂, which should shift nothing, yet its vacuum step lies 0.26 ± 0.05 V from that of the stack with no layer, for an unknown cause. So the zero of these shifts is unsure by about that much, and those from the blank were mostly more negative than the measured ones. This layer's mean shift is negative from the blank and positive from the stack with no layer, so the calculation doesn't show which way it moves a threshold.", "threshold_shift_of_all_cells_V": {"mean": -0.256, "standard_error": 0.082, "cells": 127, "mean_from_the_stack_with_no_layer": 0.015}, "r2SCAN": {"vacuum_step_hafnia_less_silica_eV": -1.758, "slab_gap_eV": 4.181, "highest_filled_state_shares": {"O": 0.93, "Si": 0.02, "Hf": 0.0, "Lu": 0.04, "Ge": 0.0}, "lowest_empty_state_shares": {"O": 0.4, "Si": 0.0, "Hf": 0.6, "Lu": 0.0, "Ge": 0.0}, "threshold_shift_V": -0.032, "largest_force_left_eV_per_angstrom": 0.683, "dopants": {"Ge": {"effective_coordination_number": 3.93, "oxygen_bond_angstrom": 1.775, "share_of_its_oxygens_on_Si": 0.0, "share_of_its_oxygens_on_Hf": 0.62}, "Lu": {"effective_coordination_number": 5.5, "oxygen_bond_angstrom": 2.215, "share_of_its_oxygens_on_Si": 0.36, "share_of_its_oxygens_on_Hf": 0.61}}, "Si_O_Si_bridges": 42, "oxygens_on_one_Si": 12, "O_O_bonds": 0}, "structure_from_the_learned_potentials": {"cell_angstrom": [10.5, 10.5, 29.0], "elements": "O O Si O Si O Si O O O O Si O Si O O Si O O O O O O Si O O O O Si O O O Si Si Si O O Si O O Si O Si O O Si Si O O Si O Si Si O Si Si O O O O O O O O O O O Si O O Si Si Hf O O Hf O Hf Hf O O O O O O Hf O Hf O O O O O Hf Hf O Hf Hf O O Hf Hf O O Hf Hf Hf O O Hf O Hf O O O O O O Hf Hf O O O Hf O Hf O O O O O O O O O O O O Hf O O O Hf Hf O Lu O O Ge O O O Ge O O O Lu Lu O Lu O O Lu Lu O", "tags": "111000110001001010101111110011110111101001001100010100001011100110110101222222112212222211212222122111211211212111222212121211211121111121121121111111111111111111111", "positions_angstrom": [[6.41, 2.578, 10.326], [2.399, 4.873, 10.056], [1.178, 5.753, 10.677], [10.055, 2.446, 9.064], [4.059, 4.326, 6.114], [10.076, 6.903, 7.906], [4.096, 8.095, 10.076], [5.26, 9.112, 13.558], [9.13, 8.247, 6.028], [6.52, 6.773, 7.869], [8.006, 0.011, 5.96], [5.073, 7.688, 12.779], [5.602, 4.932, 6.048], [1.937, 6.441, 5.806], [1.18, 7.201, 9.867], [5.473, 0.71, 6.697], [5.653, 5.685, 14.924], [7.048, 4.171, 8.101], [4.774, 6.441, 13.775], [9.766, 10.467, 7.812], [9.425, 0.423, 10.31], [5.659, 8.356, 9.962], [3.004, 1.168, 13.543], [3.101, 0.481, 9.451], [4.899, 4.489, 9.705], [8.71, 6.156, 12.377], [3.003, 5.303, 5.268], [2.064, 6.485, 7.432], [6.451, 10.26, 13.523], [4.574, 5.201, 16.044], [10.405, 4.814, 10.283], [3.87, 7.831, 11.668], [3.913, 1.186, 6.541], [7.653, 6.571, 11.247], [6.436, 4.061, 9.655], [2.307, 7.058, 15.011], [1.254, 5.988, 12.262], [9.46, 9.825, 6.322], [3.841, 6.8, 9.154], [7.665, 1.368, 8.154], [1.809, 9.397, 6.064], [8.002, 7.505, 9.938], [6.841, 5.403, 7.046], [6.835, 9.361, 8.073], [6.467, 7.272, 12.094], [10.041, 3.258, 10.525], [6.793, 7.977, 8.928], [0.389, 10.054, 5.538], [3.007, 0.001, 5.831], [3.832, 2.522, 13.716], [3.948, 2.685, 5.822], [3.621, 5.194, 9.065], [1.074, 7.456, 8.267], [0.328, 6.162, 5.501], [9.141, 1.09, 8.828], [9.542, 6.713, 6.379], [0.426, 0.14, 12.53], [3.537, 4.511, 7.595], [4.178, 1.17, 10.461], [4.884, 2.766, 12.504], [8.791, 3.138, 11.518], [3.166, 1.264, 7.986], [1.465, 8.93, 7.627], [0.673, 2.363, 11.358], [3.44, 9.392, 9.396], [2.218, 7.992, 5.302], [6.268, 0.586, 12.11], [5.427, 1.744, 11.329], [8.254, 5.712, 6.266], [1.589, 0.437, 10.005], [6.946, 0.243, 7.203], [0.377, 0.684, 11.049], [9.808, 8.864, 23.294], [2.805, 2.367, 21.726], [8.054, 4.771, 23.721], [8.057, 0.957, 22.206], [9.803, 2.369, 21.723], [4.556, 0.957, 22.209], [2.631, 7.921, 19.626], [7.943, 1.161, 20.013], [2.805, 7.615, 21.709], [1.056, 10.009, 23.726], [8.387, 9.19, 16.68], [8.06, 10.013, 23.727], [9.807, 5.088, 21.906], [6.307, 8.866, 23.298], [6.305, 10.342, 21.917], [1.058, 6.203, 22.189], [0.766, 8.882, 19.228], [2.413, 6.874, 17.839], [4.553, 10.013, 23.732], [6.055, 9.476, 18.67], [9.812, 7.615, 21.706], [2.807, 3.62, 23.307], [6.306, 3.624, 23.302], [8.054, 2.327, 23.678], [6.442, 7.796, 19.603], [9.805, 3.622, 23.305], [9.808, 10.342, 21.91], [9.712, 6.354, 18.084], [2.942, 2.68, 19.582], [8.045, 5.083, 18.391], [4.558, 2.325, 23.682], [0.91, 3.711, 19.62], [7.913, 10.387, 18.193], [1.056, 0.956, 22.205], [9.804, 2.388, 19.568], [8.069, 6.382, 20.107], [1.056, 7.567, 23.665], [6.256, 2.503, 19.505], [1.057, 4.765, 23.722], [0.963, 5.197, 18.259], [2.928, 1.661, 17.813], [1.111, 1.257, 20.041], [6.306, 5.089, 21.901], [8.059, 7.573, 23.66], [6.302, 2.368, 21.722], [2.808, 5.086, 21.908], [9.805, 7.651, 19.642], [8.057, 6.206, 22.187], [1.066, 6.415, 20.051], [4.558, 4.77, 23.723], [0.979, 4.787, 16.179], [2.806, 8.864, 23.297], [2.802, 4.262, 18.111], [0.929, 5.906, 14.214], [1.052, 2.322, 23.679], [4.525, 2.508, 15.252], [8.285, 8.917, 19.57], [4.595, 1.356, 20.03], [6.308, 7.618, 21.708], [9.713, 0.955, 18.123], [8.082, 3.674, 19.775], [4.511, 6.902, 19.901], [6.899, 6.693, 15.301], [4.73, 3.85, 19.642], [4.56, 7.572, 23.66], [10.234, 4.08, 14.129], [6.525, 2.555, 15.831], [2.806, 10.34, 21.913], [8.478, 2.817, 15.45], [6.566, 6.468, 18.138], [4.557, 6.204, 22.188], [8.302, 8.064, 15.057], [9.955, 7.048, 14.771], [1.073, 1.864, 13.551], [7.814, 9.389, 13.694], [6.466, 4.294, 14.472], [10.106, 3.419, 15.883], [2.63, 3.638, 13.973], [2.243, 9.595, 16.508], [7.16, 5.118, 10.652], [2.864, 7.964, 16.353], [6.422, 1.318, 17.624], [3.209, 9.651, 19.063], [9.695, 3.798, 17.676], [1.274, 0.146, 18.09], [2.748, 3.319, 16.187], [6.427, 0.825, 14.764], [4.657, 5.457, 18.121], [4.515, 8.233, 16.785], [6.553, 3.846, 17.616], [8.296, 4.264, 13.155], [4.447, 10.288, 17.534], [0.826, 2.14, 15.78]]}, "structure_after_r2SCAN": {"cell_angstrom": [10.5, 10.5, 29.0], "elements": "O O Si O Si O Si O O O O Si O Si O O Si O O O O O O Si O O O O Si O O O Si Si Si O O Si O O Si O Si O O Si Si O O Si O Si Si O Si Si O O O O O O O O O O O Si O O Si Si Hf O O Hf O Hf Hf O O O O O O Hf O Hf O O O O O Hf Hf O Hf Hf O O Hf Hf O O Hf Hf Hf O O Hf O Hf O O O O O O Hf Hf O O O Hf O Hf O O O O O O O O O O O O Hf O O O Hf Hf O Lu O O Ge O O O Ge O O O Lu Lu O Lu O O Lu Lu O", "tags": "111000110001001010101111110011110111101001001100010100001011100110110101222222112212222211212222122111211211212111222212121211211121111121121121111111111111111111111", "positions_angstrom": [[6.303, 2.706, 10.296], [2.443, 4.879, 10.01], [1.204, 5.713, 10.64], [10.055, 2.446, 9.064], [4.059, 4.326, 6.114], [10.076, 6.903, 7.906], [4.09, 8.157, 9.975], [5.301, 9.196, 13.429], [9.13, 8.247, 6.028], [6.52, 6.773, 7.869], [8.006, 0.011, 5.96], [5.048, 7.817, 12.629], [5.602, 4.932, 6.048], [1.937, 6.441, 5.806], [1.159, 7.173, 9.849], [5.473, 0.71, 6.697], [5.438, 5.863, 14.738], [7.048, 4.171, 8.101], [4.582, 6.64, 13.619], [9.766, 10.467, 7.812], [9.385, 0.359, 10.278], [5.673, 8.323, 9.975], [3.082, 0.854, 13.574], [3.051, 0.489, 9.414], [4.98, 4.76, 9.696], [8.856, 6.277, 12.295], [3.003, 5.303, 5.268], [2.064, 6.485, 7.432], [6.361, 10.45, 13.409], [4.256, 5.422, 15.774], [10.478, 4.69, 10.356], [3.829, 7.991, 11.563], [3.913, 1.186, 6.541], [7.738, 6.704, 11.235], [6.454, 4.173, 9.648], [1.876, 7.531, 14.488], [1.297, 6.042, 12.178], [9.46, 9.825, 6.322], [3.793, 6.89, 9.054], [7.665, 1.368, 8.154], [1.809, 9.397, 6.064], [8.045, 7.591, 9.908], [6.841, 5.403, 7.046], [6.835, 9.361, 8.073], [6.504, 7.283, 12.113], [10.082, 3.14, 10.576], [6.793, 7.977, 8.928], [0.389, 10.054, 5.538], [3.007, 0.001, 5.831], [3.646, 2.349, 13.603], [3.948, 2.685, 5.822], [3.632, 5.278, 9.016], [1.074, 7.456, 8.267], [0.328, 6.162, 5.501], [9.141, 1.09, 8.828], [9.542, 6.713, 6.379], [0.432, -0.221, 12.396], [3.537, 4.511, 7.595], [4.09, 1.216, 10.417], [4.714, 2.727, 12.446], [8.731, 3.048, 11.406], [3.166, 1.264, 7.986], [1.465, 8.93, 7.627], [0.582, 2.141, 11.465], [3.515, 9.454, 9.257], [2.218, 7.992, 5.302], [6.232, 0.679, 11.958], [5.33, 1.813, 11.24], [8.254, 5.712, 6.266], [1.545, 0.368, 9.949], [6.946, 0.243, 7.203], [0.344, 0.524, 11.017], [9.34, 9.623, 22.774], [2.337, 3.125, 21.205], [7.586, 5.529, 23.201], [7.589, 1.715, 21.686], [9.335, 3.128, 21.202], [4.088, 1.715, 21.689], [2.085, 8.701, 19.085], [7.489, 1.887, 19.568], [2.337, 8.373, 21.189], [0.588, 10.767, 23.206], [8.147, 9.522, 16.711], [7.592, 10.772, 23.207], [9.339, 5.846, 21.386], [5.839, 9.624, 22.778], [5.837, 11.1, 21.397], [0.59, 6.961, 21.669], [0.246, 9.643, 18.681], [1.971, 7.595, 17.319], [4.085, 10.771, 23.212], [5.598, 9.986, 18.03], [9.344, 8.374, 21.186], [2.339, 4.379, 22.787], [5.838, 4.382, 22.782], [7.586, 3.086, 23.158], [5.959, 8.428, 19.127], [9.337, 4.38, 22.784], [9.34, 11.1, 21.39], [9.216, 6.985, 17.55], [2.496, 3.321, 19.084], [7.55, 5.766, 17.81], [4.09, 3.084, 23.162], [0.351, 4.476, 19.143], [7.484, 10.996, 17.932], [0.588, 1.714, 21.684], [9.345, 3.123, 19.066], [7.613, 7.092, 19.564], [0.588, 8.325, 23.145], [5.839, 3.227, 19.012], [0.589, 5.523, 23.202], [0.484, 5.86, 17.699], [2.576, 2.303, 17.322], [0.7, 2.0, 19.49], [5.838, 5.847, 21.381], [7.591, 8.331, 23.14], [5.834, 3.126, 21.202], [2.34, 5.844, 21.388], [9.289, 8.381, 19.059], [7.589, 6.964, 21.667], [0.555, 7.182, 19.512], [4.09, 5.528, 23.203], [0.734, 5.305, 15.7], [2.338, 9.622, 22.777], [2.302, 4.893, 17.723], [0.331, 6.413, 13.881], [0.584, 3.08, 23.159], [4.261, 2.648, 15.138], [7.737, 9.645, 19.393], [4.138, 2.064, 19.55], [5.84, 8.376, 21.188], [9.205, 1.632, 17.687], [7.652, 4.42, 19.272], [3.984, 7.674, 19.433], [6.717, 6.766, 15.252], [4.328, 4.575, 19.093], [4.092, 8.33, 23.14], [9.786, 4.571, 13.937], [6.301, 2.87, 15.504], [2.338, 11.098, 21.393], [8.222, 2.914, 14.972], [5.949, 7.007, 17.735], [4.089, 6.962, 21.668], [7.918, 8.423, 15.09], [9.601, 7.681, 14.728], [1.066, 1.248, 13.721], [7.795, 9.733, 13.639], [6.166, 4.503, 14.167], [9.744, 3.723, 15.494], [2.321, 3.29, 13.667], [1.341, 10.178, 15.693], [7.255, 5.189, 10.681], [2.255, 8.655, 15.708], [5.992, 1.861, 17.326], [2.692, 10.319, 18.283], [9.269, 4.409, 17.111], [0.79, 0.886, 17.459], [2.496, 3.894, 15.751], [6.124, 0.966, 14.649], [3.965, 6.232, 17.72], [3.899, 9.064, 16.004], [6.356, 4.277, 17.08], [8.001, 4.302, 12.832], [4.117, 11.012, 16.868], [0.489, 2.492, 15.607]]}, "run_times": ["melt and quench of 2 cells with the learned potential PET-MAD, 64 runs (165 atoms): 2,014 to 6,081 s each on 4 vCPUs (AMD EPYC, Intel Xeon).", "r²SCAN relaxation, 128 runs (165 atoms): 111 to 1,196 s each on 16 vCPUs (AMD EPYC, Intel Xeon).", "HSE06 single point, 4 runs (165 atoms): 721 to 975 s each on 16 vCPUs (AMD EPYC, Intel Xeon)."]}